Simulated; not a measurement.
{"material": "amorphous Al₀.₈Zr₀.₂O₁.₆ on Si", "family": "amorphous insulators on silicon, germanium and other cubic channels", "design": {"channel": "Si", "host": "Al", "guest": "Zr", "share": 0.2, "nitrogen": 0}, "what": "one periodic stack of amorphous Al₀.₈Zr₀.₂O₁.₆ and Si(001), with two interfaces", "formula": "Al40Zr10O96Si88", "method": "A stack is periodic, with two abrupt interfaces on Si(001), and has no native oxide, interlayer, hydrogen or fixed charge. The insulator has just enough extra anions to take the electrons of the faces' cut bonds. The insulator was melted and quenched between the faces by the learned potential PET-MAD, with every mass set to 25 u, under restraints that keep the channel whole, its back bonds free of anions, the anions apart and the film unpolarised. Then r²SCAN relaxed it for up to about eight steps at one k-point, with the channel's inner planes held, and lined up the two sides by the potentials at their atoms. The insulator's edges are medians over 6 cells of the glass alone, which PET-MAD quenched and r²SCAN relaxed. They are from PBE0 with 1/ε∞ of exact exchange, in one snapshot of PET-MAD's zero-point and 300 K vibrations. The channel's edges are HSE06's at r²SCAN's lattice, with the valence edge raised as spin–orbit coupling raises r²SCAN's. The code is our DFT code, but for the channel's lattice and spin–orbit shift and the glass's ε∞, which are VASP's.", "check_against_measurements": {"summary": "This method failed its check, against internal photoemission from one group on 12 channels and photoemission from seven groups on silicon. Between channels, a change in the insulator's conduction edge over the channel's valence edge was 0.68 eV off (root mean square), where 0.5 was allowed and predicting no change gives 0.70. A change of insulator was 0.69 eV off for electrons, against 0.64, and 0.87 for holes, against 0.92. Without silica, both were about twice as far off as predicting no change. Against internal photoemission, the conduction edges of insulators other than silica lay 0.5 eV too low on silicon, on average, and 0.5 eV too high on germanium. Barriers for holes were 0.7 eV too high on average, and Al₂O₃'s and HfO₂'s on silicon 0.9 to 2.3 eV too high. Nine of the alloy channels weren't compared, SiGe among them. The channel's gap, which the barrier for electrons subtracts, is unchecked, as are the density, the permittivity and the bonds.", "properties": {}}, "caveats": ["The potential feels no long-range field, and it sets where the ions near the interface end up, and so the interface's dipole. Melting eight pairs again in r²SCAN moved their mean barriers by up to 0.7 eV, and the standard errors leave that out.", "A stack has a gap if r²SCAN gives it over 0.3 eV at its one k-point. The others are averaged in, and the mean is unsound if they are the majority.", "By our own rule, a cell is partly crystallised if its cations' strongest Bragg peak is over half a perfect crystal's. Glassy ones have 0.15 to 0.4 of it, and some lie between.", "The hybrid's gaps of these glasses can miss those of real films by about 2 eV either way. Silica's is 9.9 eV against a measured 8.9 (Afanas'ev and Stesmans, 2000)."], "why_null": "On silicon, melts by this potential put the conduction edges of Al₂O₃, AlN and ZrO₂ 0.9 to 1.7 eV below those from internal photoemission, so such melts' barriers are left null where the cations are mostly Al or mostly Zr.", "against_photoemission": "This very pair wasn't compared. In the check's Al₂O₃ on Si, the insulator's conduction edge over the channel's valence edge is 1.37 eV below the median of 4 series of measurements (whose values span 0.6 eV), and the barrier for holes is 1.87 eV above the median of 6 series of measurements (whose values span 1.0 eV). This design may miss by another amount.", "this_stack": {"electron_barrier_ev": null, "hole_barrier_ev": null, "r2scan_gap_at_one_k_point_ev": 1.224}, "mean_of_all_stacks": {"electron_barrier_ev": null, "hole_barrier_ev": null, "percent_with_a_gap": 100.0}, "partly_crystallised": false, "strongest_bragg_peak_of_the_cations": 0.155, "mean_atom_of_the_channel_faces": {"bonds_to_insulator_anions": 2.0, "bonds_to_insulator_cations": 0.0, "bonds_along_the_face": 0.0, "share_with_under_four_bonds": 0.0}, "largest_force_left_ev_angstrom": 0.055, "quench_ps": 13.8, "structure_from_learned_potential": {"lattice_angstrom": [[10.88, 0.0, 0.0], [0.0, 10.88, 0.0], [0.0, 0.0, 30.535]], "sites_fractional": [["Si", 0.0112, 0.0378, 0.4418], ["Si", 0.2205, 0.2361, 0.4403], ["Si", 0.981, 0.4552, 0.4483], ["Si", 0.2533, 0.773, 0.4478], ["Si", 0.4735, 0.9659, 0.4459], ["Si", 0.7551, 0.263, 0.4466], ["Si", 0.5202, 0.5191, 0.4449], ["Si", 0.728, 0.7252, 0.4505], ["Si", 0.118, 0.3733, 0.3956], ["Si", 0.3722, 0.1191, 0.4033], ["Si", 0.1232, 0.8863, 0.4014], ["Si", 0.3677, 0.627, 0.4043], ["Si", 0.6209, 0.375, 0.4006], ["Si", 0.8636, 0.1297, 0.3985], ["Si", 0.6223, 0.8654, 0.4027], ["Si", 0.8802, 0.6219, 0.4078], ["Si", 0.9938, 0.2465, 0.3536], ["Si", 0.2502, 0.0011, 0.3556], ["Si", 0.9982, 0.7504, 0.3595], ["Si", 0.2506, 0.502, 0.3567], ["Si", 0.4959, 0.2479, 0.3577], ["Si", 0.7443, 0.9944, 0.3571], ["Si", 0.4954, 0.7461, 0.3569], ["Si", 0.754, 0.5009, 0.3582], ["Si", 0.125, 0.125, 0.3118], ["Si", 0.375, 0.375, 0.3118], ["Si", 0.125, 0.625, 0.3118], ["Si", 0.375, 0.875, 0.3118], ["Si", 0.625, 0.125, 0.3118], ["Si", 0.875, 0.375, 0.3118], ["Si", 0.625, 0.625, 0.3118], ["Si", 0.875, 0.875, 0.3118], ["Si", 0.0, 0.0, 0.2672], ["Si", 0.25, 0.25, 0.2672], ["Si", 0.0, 0.5, 0.2672], ["Si", 0.25, 0.75, 0.2672], ["Si", 0.5, 0.0, 0.2672], ["Si", 0.75, 0.25, 0.2672], ["Si", 0.5, 0.5, 0.2672], ["Si", 0.75, 0.75, 0.2672], ["Si", 0.125, 0.375, 0.2227], ["Si", 0.375, 0.125, 0.2227], ["Si", 0.125, 0.875, 0.2227], ["Si", 0.375, 0.625, 0.2227], ["Si", 0.625, 0.375, 0.2227], ["Si", 0.875, 0.125, 0.2227], ["Si", 0.625, 0.875, 0.2227], ["Si", 0.875, 0.625, 0.2227], ["Si", 0.0, 0.25, 0.1782], ["Si", 0.25, 0.0, 0.1782], ["Si", 0.0, 0.75, 0.1782], ["Si", 0.25, 0.5, 0.1782], ["Si", 0.5, 0.25, 0.1782], ["Si", 0.75, 0.0, 0.1782], ["Si", 0.5, 0.75, 0.1782], ["Si", 0.75, 0.5, 0.1782], ["Si", 0.125, 0.125, 0.1336], ["Si", 0.375, 0.375, 0.1336], ["Si", 0.125, 0.625, 0.1336], ["Si", 0.375, 0.875, 0.1336], ["Si", 0.625, 0.125, 0.1336], ["Si", 0.875, 0.375, 0.1336], ["Si", 0.625, 0.625, 0.1336], ["Si", 0.875, 0.875, 0.1336], ["Si", 0.9984, 0.0013, 0.0885], ["Si", 0.2569, 0.2459, 0.0859], ["Si", 0.0027, 0.5002, 0.0873], ["Si", 0.25, 0.7502, 0.0881], ["Si", 0.4995, 0.0017, 0.0862], ["Si", 0.7506, 0.2495, 0.0876], ["Si", 0.5026, 0.4959, 0.0917], ["Si", 0.7536, 0.7507, 0.0892], ["Si", 0.132, 0.3775, 0.0427], ["Si", 0.3886, 0.1276, 0.0351], ["Si", 0.1264, 0.879, 0.0432], ["Si", 0.3832, 0.6209, 0.0485], ["Si", 0.6232, 0.3768, 0.0449], ["Si", 0.8738, 0.1251, 0.042], ["Si", 0.6297, 0.8747, 0.0445], ["Si", 0.88, 0.6299, 0.0427], ["Si", 0.0267, 0.2286, 0.0012], ["Si", 0.2334, 0.0167, 0.9964], ["Si", 0.977, 0.7819, 0.9978], ["Si", 0.2804, 0.4883, 0.0009], ["Si", 0.4949, 0.2885, 0.9893], ["Si", 0.7615, 0.9845, 0.9968], ["Si", 0.5278, 0.7212, 0.0044], ["Si", 0.7329, 0.5188, 0.0035], ["Al", 0.7371, 0.9836, 0.741], ["O", 0.8521, 0.8735, 0.7481], ["O", 0.0587, 0.8386, 0.8683], ["O", 0.6661, 0.8889, 0.6997], ["Zr", 0.322, 0.1799, 0.5995], ["Al", 0.4836, 0.0714, 0.5392], ["O", 0.3361, 0.7462, 0.8879], ["O", 0.1313, 0.9317, 0.6172], ["Al", 0.0147, 0.8992, 0.7546], ["O", 0.5358, 0.3133, 0.8487], ["Al", 0.0431, 0.245, 0.6052], ["O", 0.6086, 0.0399, 0.7694], ["Al", 0.6383, 0.2727, 0.8915], ["O", 0.9255, 0.2728, 0.785], ["O", 0.186, 0.5317, 0.6379], ["O", 0.0294, 0.0329, 0.9109], ["O", 0.2647, 0.6308, 0.7189], ["O", 0.4146, 0.8716, 0.7474], ["O", 0.3527, 0.0045, 0.5664], ["O", 0.7267, 0.2119, 0.4962], ["Al", 0.5311, 0.672, 0.6799], ["Zr", 0.5696, 0.4504, 0.7626], ["Al", 0.959, 0.1172, 0.6878], ["Al", 0.6524, 0.9938, 0.8989], ["O", 0.6054, 0.1369, 0.6813], ["O", 0.0658, 0.4792, 0.7382], ["O", 0.0303, 0.7699, 0.9453], ["O", 0.3651, 0.8686, 0.4607], ["O", 0.842, 0.9891, 0.5638], ["O", 0.6117, 0.3907, 0.6918], ["O", 0.7054, 0.0323, 0.9512], ["O", 0.4675, 0.9951, 0.9036], ["O", 0.1745, 0.1653, 0.7883], ["O", 0.2705, 0.9388, 0.8436], ["O", 0.1787, 0.8803, 0.7675], ["Al", 0.0808, 0.8717, 0.6708], ["O", 0.2451, 0.95, 0.9472], ["O", 0.9625, 0.1589, 0.8534], ["Al", 0.9682, 0.3516, 0.7363], ["O", 0.4202, 0.221, 0.541], ["Zr", 0.3188, 0.8787, 0.6181], ["O", 0.3989, 0.0408, 0.6439], ["O", 0.7977, 0.9375, 0.8669], ["O", 0.6035, 0.0902, 0.5779], ["O", 0.046, 0.9946, 0.7077], ["O", 0.2692, 0.7301, 0.5779], ["Al", 0.0712, 0.1934, 0.9022], ["O", 0.4519, 0.7773, 0.9645], ["O", 0.9119, 0.6001, 0.6514], ["O", 0.2482, 0.3056, 0.4872], ["O", 0.3538, 0.4715, 0.8906], ["Al", 0.4909, 0.7465, 0.7795], ["O", 0.7406, 0.2568, 0.6145], ["O", 0.4125, 0.1261, 0.8244], ["O", 0.9863, 0.2699, 0.9508], ["O", 0.2397, 0.8419, 0.6799], ["O", 0.7982, 0.4413, 0.9658], ["Al", 0.5767, 0.1609, 0.8109], ["O", 0.857, 0.6307, 0.7527], ["O", 0.7802, 0.7818, 0.4959], ["O", 0.7897, 0.3357, 0.8847], ["O", 0.3316, 0.4513, 0.5641], ["Al", 0.5997, 0.1808, 0.6257], ["O", 0.8318, 0.3534, 0.7053], ["O", 0.8573, 0.3713, 0.4508], ["O", 0.4687, 0.4423, 0.4853], ["Zr", 0.2449, 0.5198, 0.7746], ["O", 0.9423, 0.9796, 0.4825], ["Al", 0.2221, 0.7693, 0.8381], ["Al", 0.9008, 0.3196, 0.8416], ["Al", 0.9846, 0.6975, 0.891], ["O", 0.9218, 0.8602, 0.6475], ["O", 0.9858, 0.9927, 0.8009], ["Al", 0.021, 0.1487, 0.7986], ["O", 0.1675, 0.2389, 0.5653], ["O", 0.6524, 0.1261, 0.8633], ["O", 0.5336, 0.0166, 0.4903], ["Al", 0.7012, 0.2434, 0.7143], ["Zr", 0.7856, 0.1675, 0.5562], ["O", 0.2418, 0.1873, 0.8868], ["Al", 0.5263, 0.4243, 0.6413], ["Zr", 0.35, 0.3367, 0.8518], ["O", 0.178, 0.7294, 0.4907], ["O", 0.0566, 0.2327, 0.7122], ["O", 0.4678, 0.2809, 0.6259], ["O", 0.0863, 0.5907, 0.5686], ["Zr", 0.2933, 0.0341, 0.7812], ["O", 0.6219, 0.6217, 0.4613], ["O", 0.0441, 0.4276, 0.4951], ["O", 0.3784, 0.3837, 0.983], ["Zr", 0.7843, 0.4541, 0.648], ["Al", 0.3418, 0.0559, 0.8755], ["Al", 0.03, 0.535, 0.6199], ["O", 0.9686, 0.3862, 0.621], ["O", 0.6233, 0.7795, 0.8066], ["Al", 0.2726, 0.7869, 0.7334], ["Al", 0.3739, 0.3635, 0.5195], ["Al", 0.8203, 0.5891, 0.8081], ["O", 0.9655, 0.1126, 0.629], ["O", 0.5602, 0.2691, 0.9418], ["Al", 0.0653, 0.4913, 0.8582], ["O", 0.1867, 0.4202, 0.8254], ["O", 0.632, 0.271, 0.7673], ["Al", 0.0169, 0.6288, 0.7488], ["Al", 0.0888, 0.281, 0.5155], ["O", 0.1472, 0.6299, 0.8737], ["O", 0.679, 0.5176, 0.8039], ["O", 0.2299, 0.5718, 0.961], ["O", 0.1128, 0.6585, 0.7936], ["Al", 0.2808, 0.604, 0.909], ["O", 0.6304, 0.6203, 0.9861], ["O", 0.4321, 0.5485, 0.657], ["O", 0.9544, 0.2353, 0.5488], ["O", 0.8172, 0.1149, 0.7177], ["O", 0.2827, 0.3852, 0.7146], ["Al", 0.9695, 0.9484, 0.6005], ["O", 0.6451, 0.4787, 0.6094], ["O", 0.9308, 0.4784, 0.8233], ["O", 0.959, 0.5456, 0.9066], ["O", 0.1347, 0.1296, 0.987], ["O", 0.1949, 0.2286, 0.6452], ["O", 0.4675, 0.8093, 0.6574], ["O", 0.6148, 0.8265, 0.8949], ["O", 0.8458, 0.6998, 0.8509], ["Al", 0.7175, 0.8014, 0.8514], ["Al", 0.8798, 0.8833, 0.5203], ["O", 0.0291, 0.7591, 0.7141], ["Al", 0.2249, 0.2334, 0.7029], ["O", 0.3348, 0.116, 0.7227], ["Al", 0.1256, 0.7348, 0.5441], ["Al", 0.9497, 0.9855, 0.8597], ["Al", 0.4585, 0.8322, 0.9121], ["O", 0.0014, 0.832, 0.5545], ["Zr", 0.4961, 0.9846, 0.6969], ["Al", 0.9009, 0.4022, 0.9251], ["Zr", 0.8231, 0.7536, 0.6933], ["Al", 0.1111, 0.9001, 0.9216], ["O", 0.4051, 0.4323, 0.7916], ["O", 0.0306, 0.3467, 0.8813], ["O", 0.1, 0.1551, 0.4644], ["O", 0.5178, 0.6337, 0.7374], ["O", 0.6886, 0.6392, 0.6733], ["O", 0.8682, 0.8808, 0.9869], ["Al", 0.2478, 0.567, 0.5847], ["O", 0.339, 0.6986, 0.7987], ["Al", 0.2864, 0.5148, 0.6807]]}, "structure_after_r2scan": {"lattice_angstrom": [[10.88, 0.0, 0.0], [0.0, 10.88, 0.0], [0.0, 0.0, 30.535]], "sites_fractional": [["Si", 0.0145, 0.0397, 0.4421], ["Si", 0.2247, 0.2378, 0.4398], ["Si", 0.9834, 0.4554, 0.4482], ["Si", 0.2564, 0.7748, 0.4474], ["Si", 0.4753, 0.9659, 0.4458], ["Si", 0.7585, 0.2649, 0.4467], ["Si", 0.5221, 0.523, 0.4454], ["Si", 0.7299, 0.7272, 0.4495], ["Si", 0.1196, 0.374, 0.3957], ["Si", 0.3749, 0.1195, 0.4034], ["Si", 0.1246, 0.8874, 0.4019], ["Si", 0.3687, 0.6278, 0.4047], ["Si", 0.6212, 0.3762, 0.4018], ["Si", 0.8655, 0.13, 0.3993], ["Si", 0.6237, 0.8667, 0.4025], ["Si", 0.882, 0.6222, 0.4082], ["Si", 0.9948, 0.2469, 0.3537], ["Si", 0.2511, 0.0019, 0.3556], ["Si", 0.999, 0.7509, 0.3594], ["Si", 0.2518, 0.5029, 0.3565], ["Si", 0.4978, 0.2495, 0.3576], ["Si", 0.7456, 0.9955, 0.357], ["Si", 0.4961, 0.7468, 0.3569], ["Si", 0.7549, 0.5006, 0.3585], ["Si", 0.125, 0.125, 0.3118], ["Si", 0.375, 0.375, 0.3118], ["Si", 0.125, 0.625, 0.3118], ["Si", 0.375, 0.875, 0.3118], ["Si", 0.625, 0.125, 0.3118], ["Si", 0.875, 0.375, 0.3118], ["Si", 0.625, 0.625, 0.3118], ["Si", 0.875, 0.875, 0.3118], ["Si", 0.0, 0.0, 0.2672], ["Si", 0.25, 0.25, 0.2672], ["Si", 0.0, 0.5, 0.2672], ["Si", 0.25, 0.75, 0.2672], ["Si", 0.5, 0.0, 0.2672], ["Si", 0.75, 0.25, 0.2672], ["Si", 0.5, 0.5, 0.2672], ["Si", 0.75, 0.75, 0.2672], ["Si", 0.125, 0.375, 0.2227], ["Si", 0.375, 0.125, 0.2227], ["Si", 0.125, 0.875, 0.2227], ["Si", 0.375, 0.625, 0.2227], ["Si", 0.625, 0.375, 0.2227], ["Si", 0.875, 0.125, 0.2227], ["Si", 0.625, 0.875, 0.2227], ["Si", 0.875, 0.625, 0.2227], ["Si", 0.0, 0.25, 0.1782], ["Si", 0.25, 0.0, 0.1782], ["Si", 0.0, 0.75, 0.1782], ["Si", 0.25, 0.5, 0.1782], ["Si", 0.5, 0.25, 0.1782], ["Si", 0.75, 0.0, 0.1782], ["Si", 0.5, 0.75, 0.1782], ["Si", 0.75, 0.5, 0.1782], ["Si", 0.125, 0.125, 0.1336], ["Si", 0.375, 0.375, 0.1336], ["Si", 0.125, 0.625, 0.1336], ["Si", 0.375, 0.875, 0.1336], ["Si", 0.625, 0.125, 0.1336], ["Si", 0.875, 0.375, 0.1336], ["Si", 0.625, 0.625, 0.1336], ["Si", 0.875, 0.875, 0.1336], ["Si", 0.9974, 0.0012, 0.0888], ["Si", 0.2561, 0.2459, 0.0863], ["Si", 0.0024, 0.5, 0.0879], ["Si", 0.25, 0.7495, 0.0886], ["Si", 0.4997, 0.0012, 0.0867], ["Si", 0.75, 0.2494, 0.0881], ["Si", 0.502, 0.4957, 0.092], ["Si", 0.7532, 0.7507, 0.0894], ["Si", 0.1296, 0.3768, 0.0432], ["Si", 0.3875, 0.1267, 0.0358], ["Si", 0.1243, 0.8769, 0.0439], ["Si", 0.3813, 0.6201, 0.0487], ["Si", 0.6221, 0.3753, 0.0454], ["Si", 0.8713, 0.1239, 0.0421], ["Si", 0.6272, 0.873, 0.0449], ["Si", 0.8788, 0.6279, 0.0434], ["Si", 0.0252, 0.2268, 0.0023], ["Si", 0.2305, 0.0159, 0.9984], ["Si", 0.9732, 0.7815, 0.9996], ["Si", 0.2786, 0.486, 0.0021], ["Si", 0.492, 0.2867, 0.9912], ["Si", 0.7592, 0.9822, 0.998], ["Si", 0.5266, 0.7186, 0.0051], ["Si", 0.7308, 0.5177, 0.0045], ["Al", 0.7353, 0.9845, 0.7413], ["O", 0.8502, 0.8743, 0.7478], ["O", 0.0576, 0.8352, 0.8699], ["O", 0.6647, 0.8913, 0.6997], ["Zr", 0.3258, 0.1834, 0.5986], ["Al", 0.4886, 0.0738, 0.5387], ["O", 0.3269, 0.7499, 0.8896], ["O", 0.132, 0.9335, 0.6173], ["Al", 0.0126, 0.8987, 0.7549], ["O", 0.5341, 0.3122, 0.8499], ["Al", 0.047, 0.2443, 0.6047], ["O", 0.6075, 0.0405, 0.7702], ["Al", 0.6352, 0.2698, 0.8932], ["O", 0.9247, 0.2701, 0.786], ["O", 0.1875, 0.5343, 0.6384], ["O", 0.0303, 0.0299, 0.9116], ["O", 0.2627, 0.6328, 0.72], ["O", 0.4128, 0.872, 0.748], ["O", 0.3577, 0.0074, 0.5668], ["O", 0.7296, 0.2121, 0.4966], ["Al", 0.5304, 0.6752, 0.6812], ["Zr", 0.5676, 0.4515, 0.763], ["Al", 0.9584, 0.119, 0.688], ["Al", 0.6483, 0.9922, 0.9001], ["O", 0.6049, 0.1383, 0.682], ["O", 0.0646, 0.4797, 0.7402], ["O", 0.0275, 0.7657, 0.9469], ["O", 0.3673, 0.8697, 0.462], ["O", 0.8436, 0.9901, 0.564], ["O", 0.6113, 0.3905, 0.6929], ["O", 0.7008, 0.0298, 0.9524], ["O", 0.4626, 0.9958, 0.904], ["O", 0.1686, 0.1628, 0.7895], ["O", 0.2675, 0.9396, 0.8429], ["O", 0.1769, 0.882, 0.7668], ["Al", 0.0797, 0.8735, 0.6709], ["O", 0.2428, 0.9467, 0.9497], ["O", 0.9563, 0.1543, 0.8545], ["Al", 0.9684, 0.3511, 0.7378], ["O", 0.425, 0.2236, 0.5409], ["Zr", 0.3185, 0.8812, 0.6177], ["O", 0.3983, 0.0423, 0.6445], ["O", 0.7953, 0.9344, 0.8691], ["O", 0.6062, 0.0935, 0.5786], ["O", 0.0426, 0.9949, 0.7081], ["O", 0.2707, 0.7304, 0.5781], ["Al", 0.0698, 0.1907, 0.9034], ["O", 0.4492, 0.7726, 0.9648], ["O", 0.912, 0.5977, 0.6516], ["O", 0.2535, 0.3073, 0.487], ["O", 0.3546, 0.4762, 0.8909], ["Al", 0.4878, 0.7476, 0.7811], ["O", 0.745, 0.2581, 0.6161], ["O", 0.4096, 0.127, 0.8243], ["O", 0.9844, 0.2676, 0.9515], ["O", 0.238, 0.8435, 0.6797], ["O", 0.7945, 0.439, 0.9666], ["Al", 0.5744, 0.1613, 0.8118], ["O", 0.8565, 0.631, 0.7541], ["O", 0.7832, 0.7859, 0.4947], ["O", 0.7869, 0.332, 0.8858], ["O", 0.3315, 0.4471, 0.5661], ["Al", 0.6032, 0.1827, 0.6264], ["O", 0.8314, 0.3535, 0.7067], ["O", 0.858, 0.3744, 0.4534], ["O", 0.4721, 0.4513, 0.4876], ["Zr", 0.244, 0.5223, 0.7763], ["O", 0.9506, 0.9853, 0.4847], ["Al", 0.2179, 0.7696, 0.8394], ["Al", 0.8977, 0.3166, 0.8427], ["Al", 0.9827, 0.6935, 0.893], ["O", 0.9227, 0.86, 0.6472], ["O", 0.9831, 0.9869, 0.8026], ["Al", 0.0159, 0.1435, 0.8002], ["O", 0.1701, 0.2346, 0.5645], ["O", 0.6486, 0.1238, 0.8642], ["O", 0.5372, 0.0166, 0.4903], ["Al", 0.6999, 0.2439, 0.7155], ["Zr", 0.7891, 0.1692, 0.5561], ["O", 0.2395, 0.1872, 0.8873], ["Al", 0.5275, 0.4265, 0.6423], ["Zr", 0.3497, 0.3398, 0.8534], ["O", 0.1818, 0.7294, 0.4907], ["O", 0.0564, 0.2353, 0.7117], ["O", 0.4712, 0.2825, 0.6267], ["O", 0.0884, 0.5908, 0.569], ["Zr", 0.2897, 0.0355, 0.7809], ["O", 0.6238, 0.6252, 0.462], ["O", 0.048, 0.4284, 0.4953], ["O", 0.3765, 0.3824, 0.9835], ["Zr", 0.7878, 0.4493, 0.6481], ["Al", 0.339, 0.0568, 0.8751], ["Al", 0.0317, 0.5352, 0.62], ["O", 0.9728, 0.3855, 0.6214], ["O", 0.6215, 0.7784, 0.8079], ["Al", 0.271, 0.7895, 0.7329], ["Al", 0.3772, 0.3665, 0.5195], ["Al", 0.8187, 0.5874, 0.8091], ["O", 0.9682, 0.1131, 0.6293], ["O", 0.5566, 0.2664, 0.9433], ["Al", 0.0625, 0.4873, 0.8598], ["O", 0.1858, 0.4213, 0.8266], ["O", 0.63, 0.2716, 0.7684], ["Al", 0.0159, 0.6298, 0.7497], ["Al", 0.0922, 0.2808, 0.5144], ["O", 0.1433, 0.6262, 0.8748], ["O", 0.6773, 0.5159, 0.8045], ["O", 0.2258, 0.5675, 0.9619], ["O", 0.111, 0.6622, 0.7947], ["Al", 0.2769, 0.6052, 0.9105], ["O", 0.6297, 0.6194, 0.9864], ["O", 0.4335, 0.5503, 0.6584], ["O", 0.957, 0.2373, 0.5492], ["O", 0.8164, 0.1159, 0.7182], ["O", 0.2823, 0.3872, 0.7151], ["Al", 0.9705, 0.948, 0.5999], ["O", 0.648, 0.4794, 0.6109], ["O", 0.9285, 0.476, 0.8242], ["O", 0.9575, 0.5405, 0.9077], ["O", 0.1335, 0.1292, 0.9872], ["O", 0.1972, 0.2312, 0.6445], ["O", 0.465, 0.8116, 0.6585], ["O", 0.6084, 0.8262, 0.8955], ["O", 0.8428, 0.6964, 0.8528], ["Al", 0.7144, 0.799, 0.8533], ["Al", 0.8826, 0.8853, 0.5198], ["O", 0.0276, 0.7595, 0.7145], ["Al", 0.2243, 0.2365, 0.7021], ["O", 0.3303, 0.1182, 0.7227], ["Al", 0.1264, 0.7338, 0.5434], ["Al", 0.9477, 0.9816, 0.8616], ["Al", 0.4521, 0.8336, 0.9135], ["O", 0.0027, 0.8312, 0.5547], ["Zr", 0.4948, 0.9853, 0.6968], ["Al", 0.8973, 0.3984, 0.9266], ["Zr", 0.8223, 0.7546, 0.6931], ["Al", 0.1096, 0.896, 0.9238], ["O", 0.4037, 0.4345, 0.7928], ["O", 0.0282, 0.3417, 0.8814], ["O", 0.1036, 0.1579, 0.4646], ["O", 0.5155, 0.6358, 0.7386], ["O", 0.6873, 0.6429, 0.6747], ["O", 0.865, 0.8788, 0.9865], ["Al", 0.2495, 0.5675, 0.585], ["O", 0.3373, 0.6989, 0.8008], ["Al", 0.2869, 0.5174, 0.6817]]}, "definitions": "The barrier for holes is the channel's valence edge less the insulator's, and that for electrons is the insulator's conduction edge less the channel's. By our own rule, the glass's valence edge passes over one filled level for every 20 anions, which in oxides usually puts it 0.2 to 0.7 eV under the highest, and with nitrogen can put it further. Its conduction edge passes over up to as many empty levels that are spread over fewer than ten atoms.", "run_times": ["r²SCAN and HSE06 on the channel's crystal in our DFT code (8 atoms): 26 s on 16 vCPUs (Intel Xeon).", "melt, quench and vibrations of the glass with PET-MAD, 6 runs (117 atoms): 1,742 to 2,036 s each on 4 vCPUs (AMD EPYC).", "r²SCAN relaxation of the glass in our DFT code, 6 runs (117 atoms): 76 to 155 s each on 16 vCPUs (AMD EPYC).", "levels of the glass in our DFT code, once with HSE06 and twice with dielectric-dependent PBE0, 6 runs (117 atoms): 183 to 351 s each on 16 vCPUs (AMD EPYC, Intel Xeon).", "melt and quench of the insulator on the channel with PET-MAD, 10 runs (234 atoms): 627 to 1,438 s each on 16 vCPUs (AMD EPYC, Intel Xeon).", "r²SCAN relaxation of the stack in our DFT code, 10 runs (234 atoms): 113 to 273 s each on 16 vCPUs (AMD EPYC, Intel Xeon)."]}